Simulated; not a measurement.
{"formula": "InIrO4", "space_group": "P2/c", "property": "electric field gradients and quadrupole couplings", "method": {"name": "r²SCAN", "program": "dft", "known_error": "These runs use the DFT code's usual PAW data, as the ground state did."}, "notes": ["The gradients are for atoms at rest. Vzz is the tensor's principal value of largest size. A coupling is the size of eQVzz/h, for the isotope's tabulated quadrupole moment Q (Stone, IAEA, INDC(NDS)-0833, 2021). A site's number counts its element's sites in the structure's order.", "Spin–orbit coupling is left out, which can move the gradients at and beside In and Ir. In our tests it moved some heavy elements' by next to nothing, and Bi's in Bi₂Se₃ by over half.", "The gradients are those of the magnetic state, whose order, uneven filling of the orbitals or slight distortion can give a site a gradient or an asymmetry that the structure's symmetry forbids. Where it makes a site's atoms differ, the largest is given. An NQR line leaves out the hyperfine field of that order, which would split it.", "The gradient at Ir depends on how its open d shell is filled, which spin–orbit coupling, left out here, can change. In our tests on four salts of Fe with nearly degenerate d orbitals, the splittings were mostly 1.6 to 3 times too large.", "The remaining notes are on the crystal's structure and ground state.", "Without a U, r²SCAN can turn an insulating oxide or halide with moments into a metal.", "The magnetic orders were compared without spin–orbit coupling, which is strong on Ir, and can change which is lowest.", "r²SCAN can give a metal moments that are too large, or that the real one lacks, and can choose the wrong order."], "caution": "Some of these results are doubtful; see the notes after them.", "values": {"sites": {"In": {"Vzz_1e21_V_per_m2": -6.43, "asymmetry": 0.6, "isotope": "115In", "quadrupole_coupling_size_MHz": 120, "highest_NQR_line_MHz": 19.4}, "Ir": {"Vzz_1e21_V_per_m2": -10.6, "asymmetry": 0.82, "Vzz_axis": "at 58° to its shortest bond (to O)", "isotope": "191Ir", "quadrupole_coupling_size_MHz": 209, "highest_NQR_line_MHz": 116}, "O1": {"Vzz_1e21_V_per_m2": 8.3, "asymmetry": 0.72, "isotope": "17O", "quadrupole_coupling_size_MHz": 5.14, "highest_NQR_line_MHz": 1.42}, "O2": {"Vzz_1e21_V_per_m2": -8.81, "asymmetry": 0.45, "isotope": "17O", "quadrupole_coupling_size_MHz": 5.46, "highest_NQR_line_MHz": 1.58}}}, "structure": {"cell": {"a": 4.616, "b": 5.768, "c": 5.313, "beta": 92.75}, "sites": [["In", "2e", 0, 0.1615, 0.25], ["Ir", "2f", 0.5, 0.6448, 0.25], ["O", "4g", 0.2467, 0.1269, 0.596], ["O", "4g", 0.2839, 0.3967, 0.0607]], "relaxed_in": "r²SCAN", "starting_structure": "a calculated one from the Open Quantum Materials Database"}, "ground_state": {"method": "r²SCAN", "program": "dft", "energy_above_hull_meV_per_atom": 81, "magnetic_order": "antiferromagnetic"}, "notes_on_the_results": {"notes": ["By Löwdin's projections in the DFT code, Ir's d orbitals hold 6.77 electrons, and dxy + dx²−y² − (dxz + dyz)/2 − dz² is −0.03, with z along the axis of Vzz. These counts move charge from anions to cations, so they compare only between sites with like neighbours, and to about 0.03 electron. A positive imbalance makes Vzz more positive, but uneven p orbitals, which aren't counted, often outweigh it.", "The gradient at Ir is less sure than the known error says.", "At In, O1 and O2, a coarser mesh of k-points may change the gradient by up to a quarter, or by 0.04 × 10²¹ V/m² where it is small.", "Where the asymmetry is near 1, Vzz's sign and axis say little.", "The remaining notes are on the crystal's structure and ground state.", "Another structure of this formula, one from OQMD in space group P2_1/c, lies 56 meV per atom below the crystal.", "By the formula's charges, its Ir has four 5d electrons, and in an octahedron spin–orbit coupling usually leaves such an ion with no moment (J = 0). So the real crystal may well have no moments on Ir, and no order of them. In our tests K₂OsBr₆ and Ba₂YIrO₆ kept their moments even with the coupling, though both are really non-magnetic (Warzanowski et al., doi:10.1103/PhysRevB.108.125120, 2023; and Hammerath et al., arXiv:1707.06027, 2017)."]}, "run_times": {"this_property": ["r²SCAN single point with electric field gradients (24 atoms, 686 k-points, spin-polarised): 63 s on 16 vCPUs (Intel Xeon).", "r²SCAN single point with electric field gradients on a coarser k-mesh as a check (24 atoms, 336 k-points, spin-polarised): 42 s on 16 vCPUs (Intel Xeon).", "r²SCAN single point (24 atoms, 336 k-points, spin-polarised): 58 s on 16 vCPUs (AMD EPYC).", "Together these used 43 vCPU-minutes."]}}